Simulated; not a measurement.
{"formula": "Nb3AlC2", "space_group": "P6_3/mmc", "property": "surface energy and work function", "of": {"face": "(1 0 -1 1)", "terminations": ["Al (out of AlC), with Nb at 0.58 Å, Nb at 1.20 Å, C (out of AlC) at 1.30 Å, Nb at 2.00 Å, C at 2.26 Å, AlC at 2.69 Å and Nb at 3.25 Å beneath it as cut", "Nb, with C at 1.06 Å, Al (out of AlC) at 1.47 Å, Nb at 2.05 Å, Nb at 2.14 Å, Nb at 2.67 Å, C (out of AlC) at 2.76 Å and C at 3.21 Å beneath it as cut"]}, "method": {"name": "r²SCAN on a slab", "program": "dft", "known_error": "In our r²SCAN tests, work functions were 0.2 eV too low on average and up to 0.7 (37 faces of 16 crystals), and five elements' mean surface energies within 21% of measurement; compounds' are untested."}, "notes": ["The surface stress is rough: in our test on one face of a metal, it went from 0.8 to 1.9 N/m with the mesh and the thickness.", "The cut isn't flat, but goes round some atoms.", "The cut breaks 33.1 Nb–Nb (3.11 to 3.13 Å), 13.2 Nb–C (2.18 to 2.23 Å), 8.3 Nb–Al (2.87 Å) and 6.6 Al–Al (3.11 Å) bonds per nm², for the two new faces together.", "The slab's two sides differ, so its energy and stress are their means, and any pair of numbers is in the order of the terminations.", "The slab is bare and stoichiometric. A learned potential (PET-OMat) chose its cut and starting positions, from which r²SCAN relaxed it, with its middle held. A reconstruction may have been missed, and no other thickness was tried."], "values": {"mean_surface_energy_J_per_m2": 2.36, "work_function_eV": [4.0, 3.48], "mean_tensile_surface_stress_averaged_over_directions_N_per_m": 2.2, "outer_atoms_move_out_from_slab_middle_A": [{"Al": -0.26}, {"Nb": -0.25}]}, "structure": {"cell": {"a": 3.113, "c": 19.222}, "sites": [["Nb", "2a", 0, 0, 0], ["Nb", "4f", "1/3", "2/3", 0.1335], ["Al", "2b", 0, 0, 0.25], ["C", "4f", "1/3", "2/3", 0.5688]], "relaxed_in": "r²SCAN", "starting_structure": "a calculated one from the Materials Project", "slab": {"atoms": 48, "thickness_A": 10.7, "surface_cell": {"a": 3.11, "b": 19.47, "gamma": 85.4}}}, "ground_state": {"method": "r²SCAN", "program": "dft", "energy_above_hull_meV_per_atom": 0, "magnetic_order": "none"}, "run_times": {"this_property": ["The learned potential PET-OMat, first guess at the structure, which DFT may not use (12 atoms): 8 s on 4 vCPUs (Intel Xeon).", "The learned potential PET-OMat, screening and relaxations of candidate slabs, 4 runs: from 33 s (at most 112 atoms, 1 face) to 2.1 min (at most 112 atoms, 13 faces) on 16 vCPUs, summing to 5.5 min.", "r²SCAN relaxation in a fixed cell (48 atoms, 24 k-points, cell with vacuum, 7 steps): 67 s on 16 vCPUs (Intel Xeon).", "r²SCAN single point (48 atoms, 54 k-points, cell with vacuum): 41 s on 16 vCPUs (AMD EPYC).", "r²SCAN single point, 2 runs (12 atoms, 1,350 k-points): 57 to 71 s each on 4 vCPUs (Intel Xeon 6975P-C).", "r²SCAN relaxation in a fixed cell, 2 runs (cell with vacuum, 5 steps): 11 s (12 atoms, 144 k-points) and 2.6 min (48 atoms, 24 k-points) on 16 vCPUs.", "r²SCAN single point, 2 runs (12 atoms): 21 s (324 k-points, cell with vacuum) and 22 s (1,296 k-points) on 4 vCPUs (AMD EPYC).", "r²SCAN single point (48 atoms, 54 k-points, cell with vacuum): 1.7 min on 16 vCPUs (AMD EPYC).", "Together these used 3.3 vCPU-hours.", "These runs were for 3 cuts of its faces together."]}}